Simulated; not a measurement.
{"formula": "Ca2MnTaO6", "space_group": "P2_1/c", "property": "magnetic ground state among collinear orders", "method": {"name": "r²SCAN+U (U = 1.7 eV on Mn)", "program": "dft", "known_error": "On oxides and halides with a U in our tests, it told rightly whether a magnet has a net moment or is an antiferromagnet in 158 of 184, missed measured ordered moments by 0.3 μB on average, and gave an order to 10 of 11 that really have none. Its competing phases and elements may have used any of our builds. Put on one zero, their energies agreed within 0.13 meV per atom in nine of ten, but about one magnetic run in fifty ended in another state."}, "notes": ["The moments are spins alone, and a site's is that within a sphere whose radius is about 0.4 of its atom's shortest bond.", "The values with spin–orbit coupling rest on a further run, with no atom moved and the spins started along c. All the others leave it out.", "In our tests on oxides, the gap in r²SCAN with a U missed measured ones by 0.5 eV on average, and was about as often too wide as too narrow."], "caution": "Some of these results are doubtful; see the notes after them.", "structure": {"cell": {"a": 5.49, "b": 5.643, "c": 9.353, "beta": 126.36}, "sites": [["Ca", "4e", 0.2404, 0.0505, 0.7498], ["Mn", "2a", 0, 0, 0], ["Ta", "2d", 0.5, 0, 0.5], ["O", "4e", 0.163, 0.1955, 0.4546], ["O", "4e", 0.2596, 0.7109, 0.4538], ["O", "4e", 0.3302, 0.0273, 0.2432]], "relaxed_in": "r²SCAN+U (U = 1.7 eV on Mn)", "starting_structure": "a guess, made by putting other elements into a known structure and scaling its cell"}, "values": {"magnetic_order": "antiferromagnetic", "kind_of_order_is_decided_in_this_method": true, "net_moment_μB_per_formula_unit": 0.0, "site_moments_μB": {"Mn": [3.31, -3.31]}, "with_spin_orbit": {"sizes_of_spin_moments_μB": {"Mn": 3.31}}, "without_it_on_the_same_k_points": {"sizes_of_spin_moments_μB": {"Mn": 3.31}}, "list_of_orders": [{"order": "the ground state's order (spins opposed in half of the Mn–Mn pairs at 5.43 Å, half at 5.46 Å, all at 5.49 Å and all at 5.64 Å)", "energy_meV_per_magnetic_atom": -3.9}, {"order": "spins opposed in all of the Mn–Mn pairs at 5.43 Å, all at 5.46 Å, none at 5.49 Å and none at 5.64 Å", "energy_meV_per_magnetic_atom": -1.5}, {"order": "spins opposed in half of the Mn–Mn pairs at 5.43 Å, half at 5.46 Å, none at 5.49 Å and none at 5.64 Å", "energy_meV_per_magnetic_atom": -0.3}, {"order": "parallel spins", "energy_meV_per_magnetic_atom": 0}]}, "ground_state": {"method": "r²SCAN+U", "program": "dft", "energy_above_hull_meV_per_atom": 6}, "notes_on_the_results": {"notes": ["By their coarse meshes of k-points, the list's energies can be several meV off.", "The crystal lies 6 meV per atom above another structure of this formula, one built by analogy with a form of Ca₂CrTaO₆, in space group P-1.", "Spins are opposed in half of the Mn–Mn pairs at 5.43 Å and in half at 5.46 Å. The spins form alternating (1 1 −1) layers, 3.9 Å apart.", "This is the lowest state found from eight collinear starts. The list's distances and energies, per Mn, are from rougher runs with fewer k-points, on the structure relaxed from parallel spins. With the full k-points, and relaxed only where that promised a gain, this state lies 3.9 meV per Mn below parallel spins. Relaxing this order promised next to no gain, so its structure is the one to which the parallel start relaxed. The list leaves out further states, from +1.3 up.", "The electrons with a U may settle in several states, and this is the lowest that a search found in this cell."]}}